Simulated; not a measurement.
{"title": "Cl• breaking the Ge–Si back bond of (*Si)₂GeCl₂, from the Ge side, on Si₀.₅Ge₀.₅(100)-(2×1), with one Cl on each dimer atom (after 1 Cl₂), at site 2", "sort": "a radical's attack on a back bond", "process": "chemical etching, by neutral molecules or atoms in a vacuum, with no ions, light or solvent", "equation": "(*Si)₂GeCl₂ + Cl(g) → (*Si)GeCl₃ + *Si•", "notation": "A star marks an atom that is bound to the rest of the solid, a dot a dangling bond, and (g) one molecule or atom in the gas.", "surface": "Si₀.₅Ge₀.₅(100)-(2×1), with one Cl on each dimer atom. The surface had already been through (*Si)₂(*SiCl)GeCl + Cl₂(g) → (*Si)₂GeCl₂ + *SiCl₂. Each earlier step gave the lowest such product that a search found, whatever its barrier.", "molecules": ["Cl, chlorine atom"], "series": [{"series": "A radical breaks one of a surface atom's bonds (the surface: Si₀.₅Ge₀.₅(100)-(2×1), with one Cl on each dimer atom; the site: 2; the bond: to *Si (a back bond); the atom's end groups: Cl₂; the atom's bonds to the solid: 2; the atom that the radical attacks: the reacting one; the earlier steps: 1 × Cl₂)", "what_changes": "the etchant", "here": "Cl"}, {"series": "A radical breaks one of a surface atom's bonds (the etchant: Cl; the atom's end groups: Cl₂; the atom's bonds to the solid: 2; the atom that the radical attacks: the reacting one; the earlier steps: 1 × Cl₂; the kind of bond: one to the solid)", "what_changes": "the surface and its site, and where an atom has unlike bonds the one that breaks", "here": "Si₀.₅Ge₀.₅(100)-(2×1), with one Cl on each dimer atom; site 2; (*Si)₂GeCl₂; bond to *Si (a back bond)"}, {"series": "A radical breaks one of a surface atom's bonds (the etchant: Cl; the surface: Si₀.₅Ge₀.₅(100)-(2×1), with one Cl on each dimer atom; the site: 2; the atom's end groups at first: Cl; the atom that the radical attacks: the reacting one; the kind of bond: one to the solid; the earlier steps' gas: Cl₂)", "what_changes": "the number of earlier steps on that atom, and where an atom has unlike bonds the one that breaks", "here": "1, (*Si)₂GeCl₂, bond to *Si (a back bond)"}, {"series": "A radical breaks one of a surface atom's bonds (the etchant: X; the surface: Si₀.₅Ge₀.₅(100)-(2×1), with one X on each dimer atom; the site: atom 50, (*Si)₂GeX₂; the bond: to *Si (a back bond); the atom's end groups: X₂; the atom's bonds to the solid: 2; the atom that the radical attacks: the reacting one; the earlier steps: 1 × X₂)", "what_changes": "the halogen X", "here": "Cl"}], "method": {"slab": "The slab was cut from the bulk crystal, with 7 atomic layers and an H-capped back. The lowest 2 layers and their H are held. For this record DFT relaxed all but the 32 held atoms of the slab's 82 (Ge₂₈Si₂₈H₁₆Cl₁₀), in a periodic cell of 11.07 by 11.07 Å at 90° (1.22 nm²) that is 27.5 Å high.", "dft": "Plane-wave PAW DFT, with a cutoff of 510 eV (around which the plane waves fade out), a 2×2 mesh of k-points shifted from Γ by 0.5 and 0.5 of a step, Gaussian smearing of 0.01 eV and a dipole correction. Each gas is one molecule in a box, at the same cutoff. Structures were converged on r²SCAN+rVV10's own forces, to 0.03 eV/Å unless a doubt says otherwise, by our optimiser, in which a learned potential only chooses the next point. Each energy is then a single point with a search for lower electronic states, magnetic ones included. The values in HSE06-D3(BJ), rev-vdW-DF2 and RPBE are such single points on r²SCAN+rVV10's structures, and not those methods' own minima or saddles. RPBE has no dispersion term, so can put a state that dispersion binds, as it does a large adsorbed molecule, far too high.", "search": "Paths were searched with the potential PET-MAD (PET-MAD-S 1.6, learned from r²SCAN without spin), with D3(BJ) added. From 2 choices of reacting atoms it relaxed 97 poses with the bonds half made, tried to climb from 3 of them to saddles, and drove the bonds from 10 other starts, and found 3 paths, repeats included. One of the lowest paths was then tried in DFT. Each saddle has a negative curvature in DFT, and was followed down on both sides. A lower path, or another reaction altogether, may exist. Any barrier between the gas and the path's start wasn't searched for in DFT. Beside those counts, a second search from 23 new starts, with another learned potential, offered DFT no further path. Paths that begin after some other reaction were refused. That was so for 8 of the first search's tries, so another reaction may come first. The lowest product was also sought by a second search, from new starts. Products with no other broken bond were also sought from every side of the bond. In a further try DFT led the etchant to the bond along 5 open lines, which PET-MAD had helped to choose. On a line, one of the etchant's atoms was held near points 0.2 Å apart while the rest relaxed roughly, and was then let go. Saddles were sought freely from the humps of any line that ended as asked. Of 5 starts, 3 gave the step's new bonds with no other change, and 2 took the etchant to another atom or bond. On 2 lines of the former, the saddle that was found led elsewhere. That gave no whole path that could be used.", "zero_point_terms": "They are harmonic, from the vibrations of 10 atoms at and around the reacting bonds, with all the others held.", "warnings": "The optimiser's points go through the program's interface for dynamics, which can warn of a trajectory's energy whenever the search jumps to an unrelated structure. A real change of electronic state at a given structure shows against its single point, and is then listed as a doubt."}, "known_errors": ["For five abstractions of H from silanes and germane by H or Br atoms in the gas, whose measured activation energies are 0.03 to 0.22 eV, r²SCAN+rVV10 and HSE06-D3(BJ) gave no barrier, and CCSD(T) on r²SCAN+rVV10's paths was 67% too low, so all missed our mark. The highest step of one atom's removal didn't predict the measured activation energies of eight whole etches of Si and SiO₂, and missed our mark. Three of those, all by halogens or their atoms, had a stage for which no path to a stable product was found, and the other five were off by 0.8 eV on average (about 80%).", "In a random 44 steps with a whole barrier, a harder search from another seed moved that by a mean 0.04 eV (3%), and lowered no highest saddle by over 0.05 eV, but in two it found only a barrier 0.3 or 0.5 eV (5 or 48%) higher. Of eight with a partial or stray path, it lowered one by 1.05 eV (75% of those barriers' mean). Of 11 with no barrier, it gave a saddle in one. ", "Energies are electronic ones, extrapolated to no smearing, with no zero-point, thermal or entropy terms and no spin–orbit coupling. They hold for this slab and coverage, and the slab's size wasn't varied for this case.", "A surface that earlier steps prepared may not be in its lowest form. "], "doubts": ["Semilocal DFT spreads an unpaired electron too widely, which usually lowers a radical's barriers, and can remove them.", "Spin–orbit coupling is left out. It lowers a free halogen atom more than a bound one, so energies from the gas are too low, slightly for Cl and most for I.", "The alloy is one random arrangement, with each layer half Ge and every dimer Si–Ge, whereas Ge gathers at a real face.", "Some of these results are doubtful; see the notes after them."], "reacting_bonds": {"mechanism_searched": "The radical binds to the reacting Ge atom, and the bond parts. An attack on the bond's other atom is another step.", "site_and_mechanism": "directly", "bonds_to_form": ["Ge50–Cl83"], "bonds_to_break": ["Ge50–Si47"]}, "outcome": "One saddle was found on the path. The etchant first binds elsewhere (Si42–Cl83), so the path starts from there. One line along which DFT led the etchant ended with the step's bonds made and parted, but only after the etchant had bound to another atom and been led on from there.", "values": [{"quantity": "barrier, from where the etchant first binds", "definition": "The energy of the saddle less that of the path's start.", "eV": {"r²SCAN+rVV10": 0.1, "HSE06-D3(BJ)": 0.12, "rev-vdW-DF2": 0.08, "RPBE": 0.05}, "agreement": "The slab's 3 methods with dispersion span 0.04 eV.", "zero_point_term_to_add_eV": {"r²SCAN+rVV10": -0.02}}, {"quantity": "saddle's energy from the gas", "definition": "The energy of the saddle less that of the reactants apart. It's negative where the saddle lies below the gas's level.", "eV": {"r²SCAN+rVV10": -1.19, "HSE06-D3(BJ)": -0.94, "rev-vdW-DF2": -1.45, "RPBE": -0.76}, "agreement": "The slab's 3 methods with dispersion agree on the sign, and span 0.51 eV, or 43% of r²SCAN+rVV10's value. RPBE, without dispersion, has the same sign as r²SCAN+rVV10.", "zero_point_term_to_add_eV": {"r²SCAN+rVV10": 0.0}}, {"quantity": "reverse barrier, for a part of the step", "definition": "The energy of the saddle less that of the path's end.", "eV": {"r²SCAN+rVV10": 0.86, "HSE06-D3(BJ)": 1.05, "rev-vdW-DF2": 0.47, "RPBE": 0.62}, "agreement": "The slab's 3 methods with dispersion span 0.58 eV, or 67% of r²SCAN+rVV10's value.", "zero_point_term_to_add_eV": {"r²SCAN+rVV10": -0.03}}, {"quantity": "adsorption energy", "definition": "The energy of the adsorbed complex less that of the reactants apart. It's negative where the gas binds, before it reacts. Only places near the reacting sites were searched.", "eV": {"r²SCAN+rVV10": -0.29, "HSE06-D3(BJ)": -0.22, "rev-vdW-DF2": -0.41, "RPBE": -0.12}, "agreement": "The slab's 3 methods with dispersion agree on the sign, and span 0.19 eV, or 66% of r²SCAN+rVV10's value. RPBE, without dispersion, has the same sign as r²SCAN+rVV10.", "zero_point_term_to_add_eV": {"r²SCAN+rVV10": 0.01}}, {"quantity": "reaction energy", "definition": "The energy of the path's end less that of the reactants apart. It's negative where the step releases energy. The product is the minimum in which this path ends, and may not be the lowest.", "eV": {"r²SCAN+rVV10": -2.05, "HSE06-D3(BJ)": -1.99, "rev-vdW-DF2": -1.92, "RPBE": -1.37}, "agreement": "The slab's 3 methods with dispersion agree on the sign, and span 0.13 eV, or 6% of r²SCAN+rVV10's value. RPBE, without dispersion, has the same sign as r²SCAN+rVV10.", "zero_point_term_to_add_eV": {"r²SCAN+rVV10": 0.03}}, {"quantity": "reaction energy to the lowest product found", "definition": "The same equation's energy, to the lowest product of a separate search over sites and conformers, which a learned potential proposed and DFT relaxed. No path to that product was calculated. This case's series take this value. Its route or site: directly. In it Si42 is bonded to Si49, Si34 and Si37; Ge50 is bonded to Cl81, Cl74, Cl83 and Si47; Cl83 is bonded to Ge50.", "eV": {"r²SCAN+rVV10": -2.26, "HSE06-D3(BJ)": -2.2, "rev-vdW-DF2": -2.11, "RPBE": -1.6}, "agreement": "The slab's 3 methods with dispersion agree on the sign, and span 0.15 eV, or 7% of r²SCAN+rVV10's value. RPBE, without dispersion, has the same sign as r²SCAN+rVV10."}], "notes": ["In the potential, 1 of the 3 paths that were found reached the product with no saddle.", "HSE06-D3(BJ)'s values are less sure, since the program warned of the path's start (dispersion reference change).", "In HSE06-D3(BJ) the atoms' moments differ much from r²SCAN+rVV10's in the path's start."], "states": {"about": "All of these are r²SCAN+rVV10's, unless a key names another method. An atom's number is its place in the cell, and a bonded neighbour is any atom within about 1.3 times the sum of the covalent radii, which at a saddle can be a mere contact. Energies count from the surface before the step, with any arriving gas far away. An imaginary wavenumber is from DFT's curvature along a direction that the optimiser's model gave, so its size is a lower limit. Bader's charges are left out where their basins were doubtful, and on a slab with covalent bonds between like atoms, where their signs can mislead. Löwdin's are on another scale, and are too positive by the electrons that their orbitals miss, as their mean shows. Atoms' moments are Hirshfeld's. A slab's gap and edges are those of the whole thin slab at its k-points, surface states and underside included, so they aren't the material's own. Those points omit Γ, so they can overstate even the slab's gap, and serve only to compare states. The dipole is the whole cell's, and is positive where its positive end is on top.", "in_order": [{"state": "the surface before the step", "is": "a minimum", "lengths_Å": {"Ge50–Si47": 2.37}, "bonded_neighbours_Å": {"Si47": "Ge39 2.35, Ge50 2.37, Ge38 2.39, Si55 2.36", "Ge50": "Cl74 2.14, Cl81 2.24, Si47 2.37, Si42 2.46"}, "loewdin_charges_e": {"Si47": 0.07, "Ge50": 0.49, "mean of all atoms": 0.04}, "gap_eV": {"r²SCAN+rVV10": 1.48, "HSE06-D3(BJ)": 1.9}, "band_edges_from_the_vacuum_eV": {"r²SCAN+rVV10": {"highest_filled": -6.29, "lowest_empty": -4.82}, "HSE06-D3(BJ)": {"highest_filled": -6.58, "lowest_empty": -4.69}}, "dipole_e_Å": -0.89}, {"state": "the arriving gas", "is": "an atom of Cl", "bonded_neighbours_Å": {"Cl83": "none"}, "loewdin_charges_e": {"Cl83": 0.01, "mean of all atoms": 0.01}, "moments_muB": {"molecule": 1.0, "Cl83": 1.0}}, {"state": "the adsorbed complex", "is": "a minimum off the path, the lowest that was found with the gas whole, which may lie at another site", "energy_eV": -0.29, "lengths_Å": {"Cl83–Cl82": 2.74, "Cl83–Cl81": 3.6}, "bonded_neighbours_Å": {"Cl81": "Ge50 2.24", "Cl82": "Si53 2.12", "Cl83": "none"}, "loewdin_charges_e": {"Cl81": -0.19, "Cl82": -0.09, "Cl83": -0.18, "mean of all atoms": 0.04}, "moments_muB": {"cell": 1.0, "Cl83": 0.76, "Cl82": 0.13}, "gap_eV": {"r²SCAN+rVV10": 0.29, "HSE06-D3(BJ)": 0.81}, "dipole_e_Å": -1.2}, {"state": "the path's start", "is": "a minimum", "energy_eV": -1.29, "lengths_Å": {"Ge50–Cl83": 3.31, "Ge50–Si47": 2.46}, "bonded_neighbours_Å": {"Si47": "Si55 2.34, Ge38 2.39, Ge39 2.42, Ge50 2.46", "Ge50": "Cl81 2.19, Cl74 2.26, Si47 2.46, Si42 2.49", "Cl83": "Si42 2.26"}, "loewdin_charges_e": {"Si47": 0.09, "Ge50": 0.52, "Cl83": -0.29, "mean of all atoms": 0.04}, "gap_eV": {"r²SCAN+rVV10": 0.0, "HSE06-D3(BJ)": 0.16}, "dipole_e_Å": -1.0, "other_bonds_since_the_reactants": "Si42–Cl83 formed"}, {"state": "the saddle", "is": "a saddle", "energy_eV": -1.19, "lengths_Å": {"Ge50–Cl83": 2.81, "Ge50–Si47": 2.56}, "angles_deg": {"Si47–Ge50–Cl83": 139}, "imaginary_wavenumber_per_cm": 67, "bonded_neighbours_Å": {"Si47": "Si55 2.35, Ge38 2.39, Ge39 2.41, Ge50 2.56", "Ge50": "Cl81 2.18, Cl74 2.26, Si47 2.56, Si42 2.56", "Cl83": "Si43 2.55"}, "loewdin_charges_e": {"Si47": 0.08, "Ge50": 0.57, "Cl83": -0.32, "mean of all atoms": 0.04}, "gap_eV": {"r²SCAN+rVV10": 0.0, "HSE06-D3(BJ)": 0.0}, "dipole_e_Å": -1.01, "other_bonds_since_the_reactants": "Si43–Cl83 formed"}, {"state": "the path's end", "is": "a minimum", "energy_eV": -2.05, "lengths_Å": {"Ge50–Cl83": 2.16, "Ge50–Si47": 3.87}, "bonded_neighbours_Å": {"Si47": "Si55 2.32, Ge39 2.36, Ge38 2.37", "Ge50": "Cl81 2.15, Cl83 2.16, Cl74 2.18, Si42 2.45", "Cl83": "Ge50 2.16"}, "loewdin_charges_e": {"Si47": 0.07, "Ge50": 0.71, "Cl83": -0.2, "mean of all atoms": 0.04}, "moments_muB": {"cell": 1.0, "Si47": 0.49}, "gap_eV": {"r²SCAN+rVV10": 0.93, "HSE06-D3(BJ)": 1.26}, "dipole_e_Å": -0.9}]}, "structures": {"about": "Positions in Å of the reacting groups and the atoms that hold them, with the vacuum along +z. The minima and saddles are r²SCAN+rVV10's. The slab is periodic in its plane, so two bonded atoms may be printed a cell apart.", "the path's start": "Ge38 11.00 8.29 12.38; Ge39 8.34 11.01 12.62; Si42 6.62 7.05 14.33; Si43 4.03 9.74 13.81; Si47 9.79 9.60 13.96; Ge50 8.19 8.58 15.53; Si55 11.54 10.67 15.09; Cl74 8.00 10.78 16.06; Cl81 7.84 8.14 17.64; Cl83 5.01 7.69 15.78", "the saddle": "Ge38 10.99 8.33 12.39; Ge39 8.33 11.04 12.64; Si42 6.88 6.91 14.00; Si43 4.15 9.66 14.03; Si47 9.75 9.62 13.98; Ge50 8.07 8.55 15.57; Si55 11.55 10.64 15.11; Cl74 8.03 10.75 16.09; Cl81 7.89 8.09 17.70; Cl83 5.29 8.27 15.83", "the path's end": "Ge38 11.03 8.31 12.35; Ge39 8.33 11.06 12.55; Si42 6.85 6.78 14.03; Si43 4.07 9.76 13.95; Si47 9.72 9.62 13.82; Ge50 7.21 7.87 16.20; Si55 11.45 10.63 15.00; Cl74 8.11 9.85 16.30; Cl81 7.68 7.00 18.11; Cl83 5.10 8.21 16.52"}, "notes_on_the_results": {"doubts": ["The layer is crowded, with a Cl of the reacting atom 2.98 Å from another atom's, and the energies include that strain or its relief.", "The program warned of the electronic state or energy of the lowest product (changed spin).", "A lower electronic state turned up at the path's end, and was relaxed there. The path itself was followed in a higher one.", "In the path's start and the saddle the total moment doesn't fit the number of electrons, since levels are partly filled over the k-points. That is no true spin state of one reacting site."]}, "run_times": ["search for the lowest product with the learned potential PET-MAD and D3(BJ), 2 runs (82 to 83 atoms): 123 to 290 s each on 16 vCPUs (AMD EPYC, Intel Xeon).", "r²SCAN+rVV10 relaxation, with the learned potential PET-MAD choosing the steps, 12 runs (80 to 83 atoms): 36 to 5,907 s each on 16 vCPUs (AMD EPYC, AMD EPYC 9755, Intel Xeon).", "r²SCAN+rVV10 single point, with a search for lower electronic states, 15 runs (80 to 83 atoms): 76 to 852 s each on 16 vCPUs (AMD EPYC, AMD EPYC 9755, Intel Xeon, Intel Xeon 6975P-C).", "r²SCAN+rVV10 relaxation of a molecule in the DFT code, with the learned potential PET-MAD choosing the steps, 2 runs (1 to 2 atoms): 10 to 75 s each on 8 vCPUs (AMD EPYC).", "r²SCAN+rVV10 single point of a molecule in the DFT code, with a search for lower electronic states, 2 runs (1 to 2 atoms): 13 to 127 s each on 8 vCPUs (AMD EPYC).", "relaxations with the learned potential PET-MAD and D3(BJ) (82 atoms): 126 s on 8 vCPUs (AMD EPYC).", "search for the step's paths with the learned potential PET-MAD and D3(BJ) (83 atoms): 1,444 s on 16 vCPUs (AMD EPYC).", "starts for a second search with the learned potential PET-MAD and D3(BJ) (83 atoms): 165 s on 8 vCPUs (AMD EPYC).", "searches for saddles and their ends with a learned potential, and not DFT (83 atoms): 31 s on one shared H100.", "r²SCAN+rVV10 search for saddles and their ends in the DFT code, with the learned potential PET-MAD choosing the steps (83 atoms): 2,025 s on 16 vCPUs (AMD EPYC 9755).", "first guesses at the step's saddles with the learned potential PET-MAD and D3(BJ) (83 atoms): 120 s on 16 vCPUs (Intel Xeon).", "relaxations with a learned potential, and not DFT (83 atoms): 20 s on one shared H100.", "checks of the proposed structures with the learned potential PET-MAD and D3(BJ) (83 atoms): 26 s on 8 vCPUs (AMD EPYC).", "rev-vdW-DF2 single point, with a search for lower electronic states, 3 runs (82 to 83 atoms): 57 to 125 s each on 16 vCPUs (AMD EPYC).", "RPBE single point, with a search for lower electronic states, 3 runs (82 to 83 atoms): 59 to 109 s each on 16 vCPUs (AMD EPYC).", "HSE06-D3(BJ) single point, with a search for lower electronic states, 3 runs (82 to 83 atoms): 488 to 864 s each on 16 vCPUs (AMD EPYC, Intel Xeon).", "rev-vdW-DF2 single point of a molecule in the DFT code, with a search for lower electronic states (1 atoms): 102 s on 8 vCPUs (AMD EPYC).", "RPBE single point of a molecule in the DFT code, with a search for lower electronic states (1 atoms): 35 s on 8 vCPUs (AMD EPYC).", "HSE06-D3(BJ) single point of a molecule in the DFT code, with a search for lower electronic states (1 atoms): 33 s on 8 vCPUs (AMD EPYC).", "rev-vdW-DF2 single points on 3 structures in the DFT code, with a search for lower electronic states (83 atoms): 551 s on 16 vCPUs (Intel Xeon).", "RPBE single points on 3 structures in the DFT code, with a search for lower electronic states (83 atoms): 282 s on 16 vCPUs (AMD EPYC).", "HSE06-D3(BJ) single points on 3 structures in the DFT code, with a search for lower electronic states (83 atoms): 3,845 s on 16 vCPUs (Intel Xeon).", "r²SCAN+rVV10 force constants by finite differences in the DFT code, 5 runs (82 to 83 atoms): 1,368 to 2,669 s each on 16 vCPUs (AMD EPYC 9755, Intel Xeon 6975P-C).", "r²SCAN+rVV10 force constants by finite differences in the DFT code (1 atoms): 80 s on 8 vCPUs (AMD EPYC).", "search for open lines to the bond with the learned potential PET-MAD and D3(BJ) (83 atoms): 949 s on 16 vCPUs (AMD EPYC).", "r²SCAN+rVV10 search for a direct attack in the DFT code, with the learned potential PET-MAD choosing the steps, 5 runs (83 atoms): 2,026 to 7,458 s each on 16 vCPUs (AMD EPYC, Intel Xeon).", "search for an intact product with the learned potential PET-MAD and D3(BJ) (83 atoms): 344 s on 16 vCPUs (Intel Xeon)."]}